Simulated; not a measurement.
{"formula": "La2Ni5Ga3", "space_group": "Ibam", "property": "orbital make-up of the electronic states", "method": {"name": "r²SCAN, with Löwdin's projections of the states", "program": "our DFT code", "known_error": "In our tests on 61 crystals, our DFT code and VASP agreed within 0.05 eV on a centre and 1 point on a share nine times in ten, but another choice of orbitals often changes a share by 10 to 60% of itself, and typically moves a centre by 0.1 eV, or by 0.3 for an early metal's d and 0.7 for a metal's p."}, "notes": ["Our DFT code projects the states on free atoms' orbitals, made orthogonal by Löwdin's method, and our own script averages over energy, so counts and shares are approximate.", "A shell's centre is the mean energy of the middle 80% of its filled states, over all its element's atoms, and its marks are the means around their 10% and 90% points. Its count includes its share of the bonds, so a formally empty shell has one too.", "Energies are from the Fermi level, and states are counted down to −12 eV, or −17 for La 5d, Ga 4s and Ga 4p. A shell may have gaps between its marks, so its centre is a mean and needn't be a level. Weight in a distant band can pull a mark far out, and the centre too.", "Densities of states are of both spins, and are converged to about 5%, except beside narrow peaks and in dips. Those at the Fermi level are averaged over about 0.1 eV, so beside a steep edge they take in its tail.", "The rest of the states lies in shells that aren't named, such as most elements' outer s, or in no orbital, as between the atoms. Most metals' empty p shells aren't projected on, so their neighbours' counts and shares take in part of that weight.", "The d shell of La is wide enough to take in part of the neighbours' states, so its weight in the filled states and at the Fermi level can be too high.", "The f shell of La is empty in the free atom, so its count is mixed in from other states, and its weight in the filled states and at the Fermi level depends much on the projection."], "structure": {"cell": {"a": 9.838, "b": 11.731, "c": 5.795}, "sites": [["La", "8j", 0.238, 0.1265, 0], ["Ni", "4a", 0, 0, 0.25], ["Ni", "8g", 0, 0.2787, 0.25], ["Ni", "8j", 0.1499, 0.3844, 0], ["Ga", "4b", 0.5, 0, 0.25], ["Ga", "8j", 0.1021, 0.863, 0]], "relaxed_in": "r²SCAN", "starting_structure": "a calculated one from the Alexandria database"}, "values": {"filled_shells": {"La 5d": {"electrons_per_atom": 2.3, "centre_eV": -2.68, "lower_mark_eV": -6.6, "upper_mark_eV": -0.4}, "La 4f": {"electrons_per_atom": 0.2, "centre_eV": -1.72, "lower_mark_eV": -3.9, "upper_mark_eV": -0.3}, "Ni 3d": {"electrons_per_atom": 8.9, "centre_eV": -1.82, "lower_mark_eV": -2.9, "upper_mark_eV": -0.8}, "Ga 4s": {"electrons_per_atom": 1.2, "centre_eV": -6.83, "lower_mark_eV": -8.5, "upper_mark_eV": -2.8}, "Ga 4p": {"electrons_per_atom": 2.4, "centre_eV": -2.93, "lower_mark_eV": -7.0, "upper_mark_eV": -0.7}}, "states_at_the_fermi_level_per_eV_per_atom": 0.67, "mean_states_per_eV_per_atom_in_ranges_from_the_fermi_level": {"−1.5 to 0 eV": 1.28, "−0.3 to 0 eV": 0.77, "0 to 0.3 eV": 0.65, "0 to 1.5 eV": 0.63}, "shares_at_the_fermi_level_percent": {"Ni 3d": 47, "Ga 4p": 21, "La 5d": 19, "Ga 4s": 3, "La 4f": 2, "the rest": 9}, "states_at_the_fermi_level_per_eV_per_atom_of_its_element": {"La 5d": 0.63, "La 4f": 0.073, "Ni 3d": 0.63, "Ga 4s": 0.062, "Ga 4p": 0.47}}, "ground_state": {"method": "r²SCAN", "program": "our DFT code", "energy_above_hull_meV_per_atom": 60, "magnetic_order": "none"}, "notes_on_the_results": {"notes": ["Within 1.5 eV of the Fermi level the density of states, per eV and atom and averaged over about 0.1 eV, is highest (2.57) at −1.00 eV. It stays above half of that from −1.23 to −0.78 eV. Within 1.5 eV of the Fermi level it is lowest (0.45) at +1.30 eV."]}, "run_times": {"this_property": ["Our DFT code, r²SCAN single point with density of states (20 atoms, 7×7×7 k-mesh, 13×13×13 k-mesh for the density of states): 6.3 min on 16 vCPUs (Intel Xeon)."]}}